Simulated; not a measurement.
{"property": "capture of carriers at a defect's level", "host": "silicon", "formula": "Si", "space_group": "Fd-3m", "defect": "Sb on a site of Si next to an interstitial C", "symbol": "Sb_Si–C_i", "level": "(+1/0)", "series": ["Capture at the levels of Sb_Si–C_i in silicon", "Capture at the (+1/0) level of Sb_Si in silicon, alone and with a neighbouring defect", "Capture at the (+1/0) level of C_i in silicon, alone and with a neighbouring defect"], "method": "Every value is calculated by DFT, and not measured, in our plane-wave PAW DFT code. Each is under its method's name: the screened hybrid HSE06; DD-r²SCAN, which is r²SCAN with a share of 1/ε∞ = 0.089 of unscreened exact exchange; the middle-range hybrid HISS; or plain r²SCAN, whose gap is too narrow. The cell has 216 sites, on r²SCAN's lattice, with a shifted 2×2×2 k-mesh and smooth cutoffs centred on 390 eV (HSE06, DD-r²SCAN, HISS and r²SCAN). Each charge's start came from a search of many sites, shapes and spins in r²SCAN and HSE06, on an earlier build. HSE06 relaxed those starts. To find two states that a downhill path joins, one charge's structure is then given the other charge and relaxed. Each method relaxed both states at those spins, and followed each along the line through the minima, with closed shells kept unpolarised. Lower electronic states were searched for at both minima's structures, and not at the other points. The points take a looser SCF tolerance than the default, which moved a test's energy by under 0.2 meV. Where the carrier leaves its orbital on the defect, the difference of the two curves is extended as a straight line. Levels have Kumagai and Oba's correction (Phys. Rev. B 89, 195205), and count from that method's own band edges. Cross-sections follow Alkauskas, Yan and Van de Walle (Phys. Rev. B 90, 075202), on each method's anharmonic curves. All take HSE06's electron–phonon coupling with the bands within 26 meV of the edge, uncorrected for the cell's charge, and a point charge's Sommerfeld factor at HSE06's harmonic mean mass. That analysis is by our own code. There is no spin–orbit coupling, dispersion term, vibrational entropy or narrowing of the gap by vibrations.", "lab_check": {"result": "This kind missed most of the marks that were set before it was compared with measurements. Only its levels passed. The figures are HSE06's, mostly for Si, Ge and GaN, and no gate oxide or silicon nitride was checked.", "levels": "Passed in HSE06 and DD-r²SCAN, and missed in the other two. 55 of 57 were found, and missed by 0.13 eV on average (10% of the gap), and by up to 0.67. DD-r²SCAN's missed by 0.13, HISS's by 0.18 and r²SCAN's by 0.28. Differences within a host missed by 0.14 eV, which is 90% of their mean size, though those over 0.2 eV had the right sign in 93% of pairs. The only three in oxides (Ga₂O₃ and ZnO) were all about 0.4 eV too shallow (34 to 71% of their depth). HSE06's gaps of GaN and AlN are 8% too narrow, and the other hybrids' 5 to 16% too wide. Oxides' gaps may be further off.", "relaxation_energies": "Missed. 20 were too large by 0.17 eV on average (53% of the measured mean), as an offset and not a factor, and the other hybrids' were larger still. In GaN about 0.07 eV of that comes from how the measured ones are defined. Changes within a host were good to 28%, and those over 0.1 eV had the right sign in 96% of pairs. Ten phonon energies were 37% too low, largely as they leave out the ions beyond the cell.", "light": "Missed. All 16 energies were too low, by 0.45 eV on average (17%; DD-r²SCAN's missed by 12% and HISS's by 11%) and by up to 1.3 in ZnO, though changes over 0.2 eV within a host all had the right sign. Ten widths in GaN were within 11% on average, but their order was unreliable.", "cross_sections": "Missed badly. 30 of 44 got a value. The 16 that release under three times their relaxation energy were off by a median factor of 10, and by up to 10⁵. The other 14 were off by a median factor of about 6,000, and by up to 10¹⁰ or more, nearly all too low, as were all 7 at attractive centres.", "barriers": "Missed. The cross-sections' own had a value for only 11, which missed by 0.02 eV on average, or as much as their size. Of the 16 classical barriers on the curves, 8 were under 0.1 eV, and the rest were 0.12 to 2.3 eV. So a high barrier or a small cross-section here doesn't show that the real capture is slow."}, "known_error": "A random sample, of 69 levels of 25 defects, was repeated in HSE06 in a cell about twice as large, at one k-point. In gaps over 2 eV the levels moved by 0.3% of the gap on average, the relaxation energies by 1.5% of their mean and the barriers by 5% of theirs. In narrower gaps those were 1.3%, 7% and 27%, the last mostly in a few cases. Cross-sections typically moved under twofold, but at worst by over 10⁵ (in Ge). By the later, fuller set of those repeats, about one in nine distances between the minima, and one in seven Huang–Rhys factors, moved by 10% or more. Searching 26 crossings in all coordinates changed their barriers by about 20% of their mean, and lowered 5 by over 0.1 eV. In a small cell, VASP's HSE06 repeated 172 sums of the two relaxation energies to 0.3% of their mean in the wider gaps, and to 0.5% in the narrower. In one more it ended in another electronic state, and was 55% higher. A barrier that rests on an extended curve is rough. Searching 61 defects again, with three times the random moves, found a lower state at 7 of their 183 stable charges (4%).", "definitions": "Q is the mass-weighted distance along the straight line from the higher charge's minimum (x = 0) to the lower's (x = 1). A charge's relaxation energy is its energy at the other's structure above its own minimum. Its phonon energy is from the cell's curvature along Q about that minimum, and its Huang–Rhys factor counts the phonons in its relaxation. A barrier on the curves is the least classical energy at which the two states meet, with the carrier at its band's edge. Tunnelling or a crossing off the line can make a real activation energy far lower, and a repulsive centre's field adds to it. Marcus's is (released − λ)²/4λ, for the mean relaxation energy λ, where the two are within twofold. A capture is inverted if it releases more than the final charge's relaxation energy. Light's energies are vertical ones, between the level and that band's edge. They're given where they lie in the gap and both charges keep the carrier on the defect, and don't show that it glows. A width is at half height, for a Gaussian. It takes one vibration along the line for all those in the cell, and so is narrower than they would give wherever soft and stiff ones both take part. A cross-section is for direct capture by many phonons alone, into one final structure, and is the coefficient over √(3kT/m), with the density-of-states mass. It leaves out capture through excited or hydrogen-like states, other vibrations, Auger capture and light, so a real one can be far larger. The carrier is taken to be in its band, though many oxides trap holes by themselves. A host's atom between the sites, with an empty site beside it, has sometimes just swung aside by about 1 Å, with its bonds whole. A small v is a vacancy.", "notes_with_values_in_HSE06_unless_they_name_another_method": ["Some of these results are doubtful; see the notes after them."], "band_gap_eV": {"HSE06": 1.14, "DD-r²SCAN": 1.15, "HISS": 1.42, "r²SCAN": 0.77}, "level_above_valence_band_eV": {"HSE06": 0.67, "DD-r²SCAN": 0.59, "HISS": 0.88, "r²SCAN": 0.37}, "distance_between_the_minima_u½Å": {"HSE06": 2.0, "DD-r²SCAN": 1.96, "HISS": 1.81, "r²SCAN": 1.96}, "longest_move_of_an_atom_Å": {"HSE06": 0.31, "DD-r²SCAN": 0.3, "HISS": 0.28, "r²SCAN": 0.3}, "states": [{"charge": 1, "net_spin_μB": 0, "structure_in_HSE06": "One C lies between the sites, with 3 Si at 1.73 to 1.81 Å. One Sb lies on a 4-fold site of Si, with 4 Si at 2.57 to 2.69 Å. Those two atoms are 3.84 Å apart.", "relaxation_energy_eV": {"HSE06": 0.18, "DD-r²SCAN": 0.18, "HISS": 0.2, "r²SCAN": 0.16}, "phonon_energy_meV": {"HSE06": 20, "DD-r²SCAN": 20, "HISS": 23, "r²SCAN": 19}, "Huang_Rhys_factor": {"HSE06": 9.1, "DD-r²SCAN": 8.7, "HISS": 8.8, "r²SCAN": 8.1}}, {"charge": 0, "net_spin_μB": 1, "structure_in_HSE06": "One C lies between the sites, with 3 Si at 1.77 to 1.80 Å. One Sb lies 0.33 Å from a 4-fold site of Si, with 5 Si at 2.57 to 3.29 Å. Those two atoms are 3.76 Å apart. Of the host's other atoms, these have drawn apart: Si–Si from 2.36 to 3.07 Å.", "relaxation_energy_eV": {"HSE06": 0.11, "DD-r²SCAN": 0.11, "HISS": 0.11, "r²SCAN": 0.1}, "phonon_energy_meV": {"HSE06": 19, "DD-r²SCAN": 20, "HISS": 22, "r²SCAN": 19}, "Huang_Rhys_factor": {"HSE06": 5.5, "DD-r²SCAN": 5.5, "HISS": 5.2, "r²SCAN": 5.2}}], "electron_capture": {"reaction": "Sb_Si–C_i(+1) + e⁻ → Sb_Si–C_i(0)", "centre": "attractive", "energy_released_eV": {"HSE06": 0.48, "DD-r²SCAN": 0.56, "HISS": 0.54, "r²SCAN": 0.4}, "barrier_on_the_curves_eV": {"HSE06": "not found, as the level stops moving", "DD-r²SCAN": "not found, as the level stops moving", "HISS": "not found, as the level stops moving", "r²SCAN": "not found, as the level stops moving"}, "Marcus's_barrier_eV": {"HSE06": 0.19, "DD-r²SCAN": 0.3, "HISS": 0.23, "r²SCAN": 0.15}, "emitted_light_eV": {"HSE06": 0.37, "DD-r²SCAN": 0.45, "HISS": 0.43, "r²SCAN": 0.3}, "its_width_at_0_K_eV": {"HSE06": 0.05, "DD-r²SCAN": 0.05, "HISS": 0.06, "r²SCAN": 0.05}, "absorbed_light_that_frees_the_carrier_eV": {"HSE06": 0.66, "DD-r²SCAN": 0.74, "HISS": 0.74, "r²SCAN": 0.56}, "no_cross_section": "The curves give none."}, "hole_capture": {"reaction": "Sb_Si–C_i(0) + h⁺ → Sb_Si–C_i(+1)", "centre": "neutral", "energy_released_eV": {"HSE06": 0.67, "DD-r²SCAN": 0.59, "HISS": 0.88, "r²SCAN": 0.37}, "barrier_rests_on_an_extended_curve_in": "HSE06, DD-r²SCAN and r²SCAN", "barrier_on_the_curves_eV": {"HSE06": "0.5 to 0.9, by where the extension begins", "DD-r²SCAN": "0.3 to 0.7, by where the extension begins", "HISS": "not found, as too few points count", "r²SCAN": 0.1}, "Marcus's_barrier_eV": {"HSE06": 0.47, "DD-r²SCAN": 0.34, "HISS": 0.84, "r²SCAN": 0.11}, "emitted_light_eV": {"HSE06": 0.48, "DD-r²SCAN": 0.41, "HISS": 0.68, "r²SCAN": 0.21}, "its_width_at_0_K_eV": {"HSE06": 0.14, "DD-r²SCAN": 0.13, "HISS": 0.16, "r²SCAN": 0.12}, "absorbed_light_that_frees_the_carrier_eV": {"HSE06": 0.77, "DD-r²SCAN": 0.7, "HISS": 1.0, "r²SCAN": 0.47}, "direct_multiphonon_cross_section_at_300_K_cm²": {"r²SCAN": 3.2e-16}, "in_HSE06": {"coupling_eV_per_u½Å": 0.0088, "coupling_taken_at": "Sb_Si–C_i(+1)", "Sommerfeld_factor_at_300_K": 1.0}}, "agreement_between_methods": {"the_level_lies": {"in the gap's upper half": "HSE06, DD-r²SCAN and HISS", "in the gap's lower half": "r²SCAN"}, "the_electron's_capture_is": {"inverted": "HSE06, DD-r²SCAN, HISS and r²SCAN"}, "the_hole's_capture_is": {"inverted": "HSE06, DD-r²SCAN, HISS and r²SCAN"}, "range_of_λ_among_the_hybrids_as_percent_of_its_mean": 8}, "atoms_in_HSE06": {"orbital_that_takes_the_carrier": "By Löwdin's projections at x = 0.5 and one k-point, which can make like atoms differ, it has 44% on Si1 (mostly p) and 8% on Si6 (mostly p), and 9% on the half of the atoms that is furthest from the defect.", "bonds_and_near_distances_that_change_most_Å_from_+1_to_0": ["Si6–Sb1 2.613 → 2.654", "Si1–C1 1.729 → 1.765", "Si2–Sb1 2.688 → 2.671", "Si8–Si3 2.432 → 2.415", "Si3–C1 1.813 → 1.797", "Si7–Si9 2.340 → 2.325"], "columns": "atom | place at x = 0, in Å from the defect's middle | move to x = 1, in Å | moments at x = 0 and 1, in μB", "nearest_atoms": ["Sb1 | 1.31 -1.31 0.53 | -0.06 0.06 0.00 | 0.00 0.07", "C1 | -1.31 1.31 -0.53 | 0.00 0.00 0.02 | 0.00 0.03", "Si1 | -1.25 1.25 1.20 | 0.22 -0.22 0.01 | 0.00 0.32", "Si2 | -0.15 0.15 -1.20 | -0.02 0.02 -0.04 | 0.00 0.03", "Si3 | -2.54 2.54 -1.04 | 0.01 -0.01 0.03 | 0.00 0.02", "Si4 | 2.92 0.01 2.04 | -0.02 0.01 0.00 | 0.00 0.01", "Si5 | -0.01 -2.92 2.04 | -0.01 0.02 0.00 | 0.00 0.01", "Si6 | 2.87 -2.87 -0.88 | -0.01 0.01 0.03 | 0.00 0.08", "Si7 | 0.23 2.71 2.17 | -0.01 -0.02 0.00 | 0.00 0.04", "Si8 | -3.85 3.85 0.53 | 0.00 0.00 -0.01 | 0.00 0.00", "Si9 | -1.26 4.03 3.40 | 0.01 0.00 -0.01 | 0.00 0.03"]}, "curves_in_HSE06": {"columns": "x | Q in u½Å | the cell's energy in eV above its own minimum, of Sb_Si–C_i(+1) | of Sb_Si–C_i(0). Brackets mark a point that the curve leaves out, as one charge's electrons are changing their state there or before it, and a dash one that wasn't obtained.", "points": ["-3.51 | -7.03 | 2.564 | –", "-2.58 | -5.17 | 1.399 | –", "-1.72 | -3.44 | 0.609 | (0.491)", "-0.86 | -1.72 | 0.148 | 0.218", "0.00 | 0.00 | 0.000 | 0.107", "0.25 | 0.50 | 0.012 | 0.071", "0.50 | 1.00 | 0.047 | 0.036", "0.75 | 1.50 | 0.105 | 0.010", "1.00 | 2.00 | 0.184 | 0.000", "1.95 | 3.91 | (0.683) | 0.209", "2.57 | 5.14 | (1.201) | 0.645", "3.18 | 6.37 | – | 1.480", "3.70 | 7.41 | – | 2.544"]}, "host_crystal": {"primitive_cell_Å": ["0.0000 2.7221 -2.7221", "-2.7221 -2.7221 0.0000", "0.0000 2.7221 2.7221"], "supercell_matrix": [[-3, -6, -3], [-3, 0, 3], [-3, 0, -3]], "nearest_image_Å": 16.3, "means_over_directions_in_HSE06": {"optical_permittivity": 11.22, "static_permittivity": 11.2}, "masses_of_one_band_and_valley_in_HSE06": {"electron": {"density_of_states": 0.32, "harmonic_mean": 0.26}, "hole": {"density_of_states": 0.57, "harmonic_mean": 0.22}}}, "notes_on_the_results": {"notes_with_values_in_HSE06_unless_they_name_another_method": ["In HSE06, DD-r²SCAN, HISS and r²SCAN the level stops moving along the line before it reaches the conduction band. An excited state, which an extended curve may follow, or other motions could still take it there, so this doesn't show that electrons are captured slowly.", "In HSE06 and DD-r²SCAN the range of the hole's barrier includes an extension from a point at which two orbitals seem to mix, which tends to be too high."]}, "run_times": ["HSE06 relaxation and search for lower electronic states in our DFT code, 3 runs (217 atoms): 36 to 48 s each on one H100.", "HSE06 in our DFT code: both charges' relaxations, the points of both curves, and the searches for lower electronic states (217 atoms): 420 s on one H100.", "HSE06 relaxation of the perfect supercell, and band edges in the primitive cell, in our DFT code (216 atoms): 16 s on one H200.", "HSE06 electron–phonon couplings with the band edges in our DFT code (217 atoms): 356 s on one H100.", "DD-r²SCAN in our DFT code: both charges' relaxations, the points of both curves, and the searches for lower electronic states (217 atoms): 519 s on one H100.", "DD-r²SCAN relaxation of the perfect supercell, and band edges in the primitive cell, in our DFT code (216 atoms): 20 s on one H200.", "HISS in our DFT code: both charges' relaxations, the points of both curves, and the searches for lower electronic states (217 atoms): 405 s on one H100.", "HISS relaxation of the perfect supercell, and band edges in the primitive cell, in our DFT code (216 atoms): 29 s on one H200.", "r²SCAN in our DFT code: both charges' relaxations, the points of both curves, and the searches for lower electronic states (217 atoms): 5,336 s on 32 vCPUs (Intel Xeon).", "r²SCAN relaxation of the perfect supercell, and band edges in the primitive cell, in our DFT code (216 atoms): 44 s on 32 vCPUs (AMD EPYC)."]}